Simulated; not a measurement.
{"formula": "Tl2MgVF6", "space_group": "Fm-3m", "property": "electric field gradients and quadrupole couplings", "method": {"name": "r²SCAN+U (U = 1 eV on V)", "program": "dft", "known_error": "In our tests on 74 crystals, none a known magnet or with a U, 83 quadrupole couplings lay typically 10% from the measured ones, but small ones can be far off, and in four salts with nearly degenerate d orbitals Fe's Mössbauer splittings were mostly 1.6 to 3 times too large."}, "notes": ["The gradients are for atoms at rest. Vzz is the tensor's principal value of largest size.", "Spin–orbit coupling is left out, which can move the gradients at and beside Tl. In our tests it moved some heavy elements' by next to nothing, and Bi's in Bi₂Se₃ by over half.", "The gradients are those of the magnetic state, whose order, uneven filling of the orbitals or slight distortion can give a site a gradient or an asymmetry that the structure's symmetry forbids. Where it makes a site's atoms differ, the largest is given.", "The remaining notes are on the crystal's structure and ground state.", "In our tests on five chlorides and bromides, the gap in r²SCAN with a U was up to 1.5 eV too narrow. We have tested no fluoride, whose gap may be several eV too narrow.", "With spin–orbit coupling a gap in r²SCAN+U is usually too narrow, so it needn't be nearer the real one than the gap without.", "r²SCAN+U can choose the wrong magnetic order, or give one to a crystal that really has none."], "caution": "The crystal's structure or ground state is in some doubt; see the notes after the results.", "values": {"sites": {"Tl": {"Vzz_1e21_V_per_m2": 0.0}, "Mg": {"Vzz_1e21_V_per_m2": 0.0}, "V": {"Vzz_1e21_V_per_m2": 0.0}, "F": {"Vzz_1e21_V_per_m2": 5.82, "asymmetry": 0.0, "Vzz_axis": "along ⟨100⟩ (along its bonds to Mg and V)"}}}, "structure": {"cell": {"a": 8.264}, "sites": [["Tl", "8c", 0.25, 0.25, 0.25], ["Mg", "4a", 0, 0, 0], ["V", "4b", 0.5, 0.5, 0.5], ["F", "24e", 0.244, 0, 0]], "relaxed_in": "r²SCAN+U (U = 1 eV on V)", "starting_structure": "a calculated one from the Alexandria database"}, "ground_state": {"method": "r²SCAN+U", "program": "dft", "energy_above_hull_meV_per_atom": 3, "magnetic_order": "ferromagnetic", "kind_of_order_is_decided_in_this_method": false}, "notes_on_the_results": {"notes": ["Among the atoms of F, Vzz lies along 3 different directions.", "By Löwdin's projections, F's p orbital along the axis of Vzz holds 1.88 electrons, and the two across it 1.92 each on average. These counts move charge from anions to cations, so they compare only between sites with like neighbours, and to about 0.03 electron. In our tests an imbalance of under 0.2 electron followed the gradient poorly.", "The remaining notes are on the crystal's structure and ground state.", "The magnetic order is undecided, since the lowest states are too close to rank with confidence.", "The gap depends on the order: in r²SCAN+U and on the same k-points, another state, with opposed spins and no net moment, has a gap that is 0.07 eV wider."]}, "run_times": {"this_property": ["r²SCAN+U single point with electric field gradients (10 atoms, 8×8×8 k-mesh, spin-polarised): 32 s on 4 vCPUs (Intel Xeon).", "r²SCAN+U single point (10 atoms, 8×8×8 k-mesh, spin-polarised): 25 s on 4 vCPUs (Intel Xeon).", "Together these used 3.8 vCPU-minutes."]}}